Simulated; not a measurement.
{"formula": "V2O2(OH)3", "space_group": "Cm", "property": "refractive index and optical absorption", "method": {"name": "r²SCAN+U+rVV10 by independent particles, moved to HSE06's gap, without excitons, local fields, phonons or spin–orbit coupling", "program": "dft", "known_error": "We have no test on magnets, and in our tests on 54 other crystals with direct gaps over 1.2 eV, it missed the refractive index measured below the gap by 3% on average."}, "notes": ["In a magnet one shift for all transitions is crude, and those within an ion's own shell, which colour many such crystals, are missing. Its magnetic order, with its orbitals, has less symmetry than the given structure, and so adds to any difference between polarisations. Domains, or warmth, would average that part out. Local fields would lower the index and the absorption most for light polarised perpendicular to its layers. In our tests on four layered semiconductors, that index less the one within the layers was 0.2 to 0.6 too high, so a large birefringence may be half the real one, and a small one many times too small or of the wrong sign.", "The onsets share the error of HSE06's gap. In our tests on seven magnetic oxides of Ti or V, HSE06's gap was 0.9 to 2.2 eV wider than the measured one.", "The remaining notes are on the crystal's structure and ground state.", "In our tests on oxides, the gap in r²SCAN with a U missed measured ones by 0.5 eV on average, and was about as often too wide as too narrow.", "r²SCAN+U+rVV10 can choose the wrong magnetic order, or give one to a crystal that really has none."], "structure": {"cell": {"a": 12.123, "b": 2.996, "c": 4.757, "beta": 99.38}, "sites": [["V", "2a", 0, 0, 0], ["V", "2a", 0.2746, 0, 0.8092], ["O", "2a", 0.1286, 0, 0.9129], ["O", "2a", 0.437, 0, 0.7314], ["O", "2a", 0.5245, 0, 0.2831], ["O", "2a", 0.7321, 0, 0.5197], ["O", "2a", 0.8333, 0, 0.051], ["H", "2a", 0.4635, 0, 0.5402], ["H", "2a", 0.6049, 0, 0.3817], ["H", "2a", 0.7744, 0, 0.3575]], "relaxed_in": "r²SCAN+U+rVV10 (U = 1 eV on V)", "starting_structure": "a calculated one from the Materials Project"}, "values": {"refractive_index_at_long_wavelengths": 2.22, "electronic_permittivity": 4.94, "refractive_index_at_589_nm": 2.46, "refractive_index_at_589_nm_by_polarisation": {"at 23° from c": 1.94, "along b": 2.05, "at 13° from a": 3.19}, "birefringence_at_long_wavelengths": 0.801, "birefringence_at_589_nm": 1.25, "abbe_number": null, "onset_of_direct_absorption_at_1_per_μm_eV": 2.74, "onset_above_band_gap_eV": 0.17, "onset_of_direct_absorption_at_10_per_μm_eV": 2.86, "direct_absorption_at_589_nm_per_μm": 0, "efficiency_of_an_ideal_solar_cell_0.5_μm_thick_by_direct_absorption_percent": 7.8}, "ground_state": {"method": "r²SCAN+U+rVV10", "program": "dft", "energy_above_hull_meV_per_atom": 6, "magnetic_order": "antiferromagnetic"}, "notes_on_the_results": {"notes": ["Every transition is moved up by 1.27 eV, which makes the least direct gap 2.67 eV, as in HSE06. The band gap in HSE06 is 2.57 eV, and without phonons nothing is absorbed between the two.", "The transition across r²SCAN+U+rVV10's least direct gap is forbidden or nearly so: its Kane energy 2|p|²/m is under 0.01 eV. No transition at that point up to 3.0 eV higher has a mean Kane energy of 1 eV.", "Some polarisation reaches 1 per μm at 2.71 eV, and at 2.87 eV all of them do, a spread of 0.17 eV. The first polarisation lies at 27° from a and the last at 27° from c, 89° apart.", "Up to 10 eV, the mean ε₂, smoothed by 0.1 eV, has 5 peaks, of which the lowest in energy and the most prominent are 10 at 3.0 eV, 2.7 at 5.6 eV, 3.1 at 6.7 eV and 5.3 at 8.5 eV.", "The mean index rises by 0.3742 from 656 to 486 nm, for an Abbe number of 3.9, which doesn't count, since the crystal absorbs at or near those wavelengths.", "Sunlight (AM1.5G) offers 5.4 mA/cm² above the band gap of 2.57 eV, of which a film 500 nm thick on a mirror, with no reflection at its front, absorbs 3.7 by direct transitions. With only the radiative loss of a perfect absorber with that gap, a film's efficiency would be 7.8%."]}, "run_times": {"this_property": ["HSE06 single point with band energies (20 atoms, 48 k-points, bands at 6 k-points, spin-polarised): 1.7 min on 16 vCPUs (Intel Xeon).", "r²SCAN+U+rVV10 single point with independent-particle optics (20 atoms, 245 k-points, 124 bands, k·p interpolation between the k-points, spin-polarised): 3.6 min on 16 vCPUs (Intel Xeon).", "r²SCAN+U+rVV10 single point with independent-particle optics (20 atoms, 245 k-points, 1 k-point for the optics, 45 empty bands, spin-polarised): 3.0 min on 16 vCPUs (Intel Xeon).", "Together these used 2.2 vCPU-hours."]}}